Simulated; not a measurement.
{"formula": "Ba2AuN", "space_group": "R-3m", "property": "phonon spectrum", "method": {"name": "harmonic phonons by finite displacements in r²SCAN+rVV10", "program": "The DFT code for the forces and phonopy 4.13 for the interpolation, with our own scripts for the force constants and sums", "known_error": "In our tests of r²SCAN on insulators without moments, the highest optical frequency at Γ, without any longitudinal shift, was typically 1.3% from the measured one (91 crystals) and the entropy at 298 K 1.2% (62), with nine in ten within about 6 and 4%, but one soft polar mode was 30% too low."}, "notes": ["The force constants are from frozen waves at 8 distinct wavevectors, on a superlattice that is at least 16 Å across.", "The LO–TO splitting is from Born charges and ε∞ found by perturbation theory with r²SCAN.", "The optical frequencies at Γ are without the shift of the longitudinal modes.", "The sums over the modes are given whether or not the crystal survives to each temperature, and leave out anharmonicity and thermal expansion.", "An instability between the calculated wavevectors could be missed, as could a weak one to a uniform strain.", "The Debye temperature is that of a Debye spectrum with the same mean frequency, and can lie far from the usual one, which rests on the sound waves.", "The dispersion's lines are in the reciprocal axes of the conventional cell, and run from Γ up to the wave that doubles the primitive cell. A point with * is interpolated, which is least sure for the lowest branches, and can make a real mode imaginary. At ζ = 0 the longitudinal modes have their shift for that direction.", "Wavevectors q are in the reciprocal axes of the conventional cell.", "The values leave out spin–orbit coupling."], "caution": "The crystal's structure or ground state is in some doubt; see the notes after the results.", "values": {"has_imaginary_modes": false, "highest_frequency_cm-1": 395, "optical_frequencies_at_gamma_cm-1": [56, 56, 71, 71, 82, 146, 168, 168, 344], "highest_longitudinal_frequency_at_gamma_cm-1": 395, "frequencies_at_zone_boundary_cm-1": {"q = (1/2, 0, 1/2)": [19, 27, 62, 71, 76, 87, 90, 122, 131, 171, 183, 360], "q = (0, 1/2, 1)": [19, 30, 56, 64, 80, 86, 89, 122, 134, 165, 178, 347], "q = (0, 0, 3/2)": [36, 36, 37, 37, 61, 67, 74, 74, 144, 177, 177, 395]}, "dispersion_cm-1": {"(ζ, 0, 0)": {"ζ = 0": [0, 0, 0, 56, 57, 71, 71, 82, 146, 168, 299, 344], "ζ = 3/8*": [26, 29, 60, 65, 73, 78, 96, 117, 127, 167, 218, 350], "ζ = 3/4": [14, 25, 50, 59, 72, 76, 83, 104, 130, 167, 284, 314], "ζ = 9/8*": [26, 33, 44, 49, 55, 71, 75, 86, 137, 173, 245, 363], "ζ = 3/2": [19, 30, 56, 64, 80, 86, 89, 122, 134, 165, 178, 347]}, "(ζ, ζ, 0)": {"ζ = 0": [0, 0, 0, 56, 57, 71, 71, 82, 146, 168, 299, 344], "ζ = 1/6*": [27, 33, 50, 61, 73, 78, 89, 104, 129, 170, 282, 320], "ζ = 1/4": [28, 29, 59, 72, 81, 85, 105, 114, 124, 174, 245, 314], "ζ = 1/3*": [26, 28, 58, 82, 84, 85, 115, 117, 119, 174, 282, 283], "ζ = 1/2": [19, 30, 56, 64, 80, 86, 89, 122, 134, 165, 178, 347]}, "(0, 0, ζ)": {"ζ = 0": [0, 0, 0, 56, 56, 71, 71, 87, 146, 168, 168, 395], "ζ = 3/8*": [10, 10, 18, 54, 54, 71, 71, 86, 146, 170, 170, 395], "ζ = 3/4*": [19, 19, 35, 50, 50, 73, 73, 82, 145, 173, 173, 395], "ζ = 9/8*": [28, 28, 44, 44, 50, 74, 74, 75, 144, 176, 176, 395], "ζ = 3/2": [36, 36, 37, 37, 61, 67, 74, 74, 144, 177, 177, 395]}}, "density_of_states": {"bin_width_cm-1": 20, "percent_of_modes": [4, 13, 10, 17, 14, 7, 9, 0, 8, 1, 1, 1, 2, 1, 1, 2, 4, 2, 0, 0]}, "mean_frequency_cm-1": 117, "mean_frequency_by_element_cm-1": {"Ba": 90, "Au": 44, "N": 244}, "debye_temperature_of_the_mean_frequency_K": 224, "widest_gap_cm-1": 19, "branch_groups": [{"branches": 9, "range_cm-1": [0, 146], "kinetic_energy_percent": {"Ba": 66, "Au": 33}}, {"branches": 3, "range_cm-1": [165, 395], "kinetic_energy_percent": {"N": 97}}], "zero_point_energy_meV_per_atom": 21.8, "vibrational_free_energy_meV_per_atom": {"50 K": 19, "100 K": 10, "200 K": -21, "298 K": -65, "600 K": -241, "1000 K": -534}, "vibrational_entropy_J_per_K_mol_atoms": {"50 K": 11.2, "100 K": 22.6, "200 K": 37.4, "298 K": 46.8, "600 K": 63.9, "1000 K": 76.6}, "isochoric_heat_capacity_J_per_K_mol_atoms": {"50 K": 13.4, "100 K": 19.3, "200 K": 23.0, "298 K": 24.0, "600 K": 24.7, "1000 K": 24.9}, "isochoric_specific_heat_at_298_K_J_per_g_K": 0.197, "mean_on_site_force_constant_N_per_m": {"Ba": 76, "Au": 28, "N": 54}, "rms_displacement_along_one_axis_at_298_K_Å": {"Ba": 0.132, "Au": 0.229, "N": 0.146}, "rms_displacement_along_one_axis_at_0_K_Å": {"Ba": 0.041, "Au": 0.051, "N": 0.076}, "rms_displacement_by_axis_at_298_K_Å": {"Ba": {"c": 0.151, "perpendicular to c": 0.122}, "Au": {"c": 0.117, "perpendicular to c": 0.268}, "N": {"c": 0.173, "perpendicular to c": 0.13}}}, "structure": {"cell": {"a": 4.027, "c": 23.524}, "sites": [["Ba", "6c", 0, 0, 0.23], ["Au", "3a", 0, 0, 0], ["N", "3b", 0, 0, 0.5]], "relaxed_in": "r²SCAN+rVV10", "starting_structure": "a calculated one from the Alexandria database"}, "ground_state": {"method": "r²SCAN+rVV10", "program": "dft", "energy_above_hull_meV_per_atom": 39, "magnetic_order": "none"}, "notes_on_the_results": {"notes": ["The zone's boundary is listed only where a wave doubles the cell. The softest mode there has 89% of its kinetic energy on Au and 11% on Ba, and moves the atoms mostly perpendicular to c. Au moves furthest.", "The remaining notes are on the crystal's structure and ground state.", "At its size, the gap in r²SCAN+rVV10 is typically 20 to 40% too narrow, by our tests, and can be under half the real one."]}, "run_times": {"this_property": ["r²SCAN+rVV10 single point (4 atoms, 512 k-points): 9 s on 4 vCPUs (AMD EPYC).", "r²SCAN+rVV10 single point, 33 runs: from 9 s (4 atoms, 512 k-points) to 33 s (16 atoms, 128 k-points) on 16 vCPUs (AMD EPYC), summing to 11 min.", "r²SCAN DFPT permittivity and Born charges with their ground state (4 atoms, 392 k-points, 2,646-point k-mesh for the density and further k-points of its own for the field's response): 24 s on 16 vCPUs (AMD EPYC).", "phonopy, phonon spectrum and thermal properties from given force constants (4 atoms): 2 s on 4 vCPUs (AMD EPYC).", "phonopy, phonon density of states from given force constants (4 atoms): 2 s on 4 vCPUs (AMD EPYC).", "phonopy, phonon dispersion from given force constants (4 atoms): 2 s on 4 vCPUs (AMD EPYC).", "Together these used 3.1 vCPU-hours."]}}